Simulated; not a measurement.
{"formula": "MgHgCd2Se4", "space_group": "I-42m", "property": "point defect", "of": {"defect": "La on Hg's site"}, "method": {"name": "HSE06 supercell at one k-point, with the atoms held where r²SCAN+rVV10 left them after a search in PBEsol, and corrected for its size", "program": "VASP 6.6.1, with our DFT code for the band gap and the permittivities, and pydefect 0.10.1 for the correction", "known_error": "Twenty donors' levels were 0.13 eV from measured ones on average, but the eight deeper than 0.1 eV were 0.3 off and the worst 1.2."}, "notes": ["Charges from +1 to −1 were calculated, in a supercell of 48 atoms whose images lie 11.3 Å apart. There, at one k-point, VASP relaxed six defect structures with PBEsol, and then, with r²SCAN+rVV10, the best at each charge that the defect held. A relaxation stops, often at its first step in the second functional, once it is predicted to gain under 4 meV more in the first or 8 meV in the second, and that gain is counted. One that runs out of steps may have up to 50 meV left. The size correction (after Kumagai and Oba) uses a static permittivity of 10.7 to 11.7 by axis.", "Where La has a partly filled d or f shell, its levels are less sure, since its structures and spins are r²SCAN's, and a hybrid too can misplace such a shell.", "A DX centre isn't ruled out, since the search has missed that deep state of charge −1 in other such donors. Only the nearest neighbours are listed, so longer bonds may be left out.", "A shallow level's depth isn't the hybrid's own, since the model takes its mass and permittivity from the study in r²SCAN.", "The remaining notes are on the crystal's structure and ground state.", "Without spin–orbit coupling, a narrow gap in r²SCAN+rVV10 of a compound of Sb, Te, Hg or Tl can be too wide as well as too narrow.", "With spin–orbit coupling a gap in r²SCAN+rVV10 is usually too narrow, so it needn't be nearer the real one than the gap without."], "caution": "Some of these results are doubtful; see the notes after them.", "structure": {"cell": {"a": 6.058, "c": 12.169}, "sites": [["Mg", "2a", 0, 0, 0], ["Hg", "2b", 0, 0, 0.5], ["Cd", "4d", 0, 0.5, 0.25], ["Se", "8i", 0.2423, 0.2423, 0.1232]], "relaxed_in": "r²SCAN+rVV10", "starting_structure": "a calculated one from the Alexandria database"}, "values": {"host_band_gap_eV": 1.61, "stable_charges": [1, 0], "transition_levels": [{"charges": "+1/0", "above_valence_band_eV": 1.59, "below_conduction_band_eV": 0.01, "kind": "shallow donor"}]}, "ground_state": {"method": "r²SCAN+rVV10", "program": "our DFT code", "energy_above_hull_meV_per_atom": 18, "magnetic_order": "none"}, "notes_on_the_results": {"notes": ["VASP then ran HSE06 on two of the defect's structures and on the perfect cell, with the atoms held. Those are the states that were stable in r²SCAN or might become so, and the hybrid hasn't tested any other charge. The valence-band top is the perfect cell's highest level, moved by r²SCAN's step from its k-point to the true top, and the gap of 1.6 eV is HSE06's by our DFT code. These values leave out spin–orbit coupling, which narrows the ground state's gap by 0.10 eV.", "As the Fermi level rises through the gap, the defect's charge goes from +1 to 0. (+1/0) is shallow: no deeper state of its electron was found, and a hydrogen-like model with a calculated band mass of 0.13 free-electron masses binds it by roughly 0.014 eV. No negative state was found to be stable in the gap.", "Counting from the valence-band top, the study from r²SCAN+rVV10's energies, in the same gap, has (+1/0) shallow, about 0.014 eV from its own band's edge by a hydrogen-like model.", "At a charge of +1, it has 4 Se at 2.86 Å, where Hg had 4 Se at 2.67 Å.", "In HSE06 some of the charge is in a band at a charge of 0, so that state is left out.", "These further numbers aren't settled. A state at a charge of 0 isn't counted, since some of the charge is in a band. If it is counted, then by HSE06's own states, at +1 and 0, (+1/0) lies 0.93 eV inside the conduction band. The energy of so spread an electron depends on the cell. At its one k-point, the perfect crystal's lowest empty level lies 1.14 eV above the conduction-band bottom, and the electron gains up to 0.10 eV by exchange with itself."]}, "run_times": {"this_property": ["Our DFT code, r²SCAN single point, 2 runs (8 atoms): 10 s (75 k-points) and 16 s (200 k-points) on 4 vCPUs (Intel Xeon).", "Our DFT code, r²SCAN single point with band energies, 3 runs (8 atoms, 75 k-points): from 11 s (bands at 3 k-points) to 28 s (bands at 49 k-points) on 4 vCPUs (Intel Xeon), summing to 54 s.", "Our DFT code, HSE06 single point (8 atoms, 75 k-points): 32 s on 16 vCPUs (Intel Xeon).", "Our DFT code, r²SCAN DFPT Γ-point phonons, permittivity and Born charges with their ground state (8 atoms, 5×5×5 k-mesh, 10×10×10 k-mesh for the field's response in a reduced basis): 21 min on 16 vCPUs (Intel Xeon).", "pydefect, finite-size charge corrections, 7 runs: 2 to 3 s each on 4 vCPUs (AMD EPYC), summing to 15 s.", "Its runs, timed or not, include those on the perfect crystal, and the semilocal search for the defect's structures."]}}